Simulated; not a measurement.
{"formula": "MgCoMn3O8", "space_group": "C2/m", "property": "electric field gradients and quadrupole couplings", "method": {"name": "r²SCAN+U (U = 2.3 eV on Co and 1.7 eV on Mn)", "program": "dft", "known_error": "In our tests on 74 crystals, none a known magnet or with a U, 83 quadrupole couplings lay typically 10% from the measured ones, but small ones can be far off, and in four salts with nearly degenerate d orbitals Fe's Mössbauer splittings were mostly 1.6 to 3 times too large."}, "notes": ["The gradients are for atoms at rest. Vzz is the tensor's principal value of largest size. A coupling is the size of eQVzz/h, for the isotope's tabulated quadrupole moment Q (Stone, IAEA, INDC(NDS)-0833, 2021). A site's number counts its element's sites in the structure's order.", "The gradients are those of the magnetic state, whose order, uneven filling of the orbitals or slight distortion can give a site a gradient or an asymmetry that the structure's symmetry forbids. Where it makes a site's atoms differ, the largest is given. An NQR line leaves out the hyperfine field of that order, which would split it.", "The remaining notes are on the crystal's structure and ground state.", "In our tests on oxides, the gap in r²SCAN with a U missed measured ones by 0.5 eV on average, and was about as often too wide as too narrow.", "r²SCAN+U can choose the wrong magnetic order, or give one to a crystal that really has none."], "caution": "Some of these results are doubtful; see the notes after them.", "values": {"sites": {"Mg": {"Vzz_1e21_V_per_m2": -1.72, "asymmetry": 0.16, "isotope": "25Mg", "quadrupole_coupling_size_MHz": 8.26, "highest_NQR_line_MHz": 2.47}, "Co": {"Vzz_1e21_V_per_m2": 14.0, "asymmetry": 0.14, "Vzz_axis": "at 48° to its shortest bond (to O)", "isotope": "59Co", "quadrupole_coupling_size_MHz": 142, "highest_NQR_line_MHz": 30.5}, "Mn1": {"Vzz_1e21_V_per_m2": -2.14, "asymmetry": 0.28, "isotope": "55Mn", "quadrupole_coupling_size_MHz": 17.1, "highest_NQR_line_MHz": 5.04}, "Mn2": {"Vzz_1e21_V_per_m2": 2.44, "asymmetry": 0.65, "isotope": "55Mn", "quadrupole_coupling_size_MHz": 19.5, "highest_NQR_line_MHz": 5.46}, "O1": {"Vzz_1e21_V_per_m2": -4.35, "asymmetry": 0.88, "isotope": "17O", "quadrupole_coupling_size_MHz": 2.69, "highest_NQR_line_MHz": 0.727}, "O2": {"Vzz_1e21_V_per_m2": -4.3, "asymmetry": 0.62, "isotope": "17O", "quadrupole_coupling_size_MHz": 2.66, "highest_NQR_line_MHz": 0.749}, "O3": {"Vzz_1e21_V_per_m2": -3.92, "asymmetry": 0.73, "isotope": "17O", "quadrupole_coupling_size_MHz": 2.42, "highest_NQR_line_MHz": 0.671}}}, "structure": {"cell": {"a": 10.136, "b": 5.748, "c": 5.691, "beta": 122.15}, "sites": [["Mg", "2a", 0, 0, 0], ["Co", "2b", 0, 0.5, 0], ["Mn", "2d", 0, 0.5, 0.5], ["Mn", "4e", 0.25, 0.25, 0], ["O", "4i", 0.2351, 0, 0.2021], ["O", "4i", 0.2796, 0, 0.807], ["O", "8j", 0.0293, 0.2644, 0.772]], "relaxed_in": "r²SCAN+U (U = 2.3 eV on Co and 1.7 eV on Mn)", "starting_structure": "a calculated one from the Materials Project"}, "ground_state": {"method": "r²SCAN+U", "program": "dft", "energy_above_hull_meV_per_atom": 126, "magnetic_order": "ferrimagnetic"}, "notes_on_the_results": {"notes": ["By Löwdin's projections, Co's d orbitals hold 7.15 electrons, and dxy + dx²−y² − (dxz + dyz)/2 − dz² is +0.42, with z along the axis of Vzz. These counts move charge from anions to cations, so they compare only between sites with like neighbours, and to about 0.03 electron. A positive imbalance makes Vzz more positive, but uneven p orbitals, which aren't counted, often outweigh it.", "Where the asymmetry is near 1, Vzz's sign and axis say little.", "The remaining notes are on the crystal's structure and ground state.", "Another structure of this formula, one from the Materials Project in space group R-3m, lies 69 meV per atom below the crystal.", "The electrons with a U may settle in several states, and this is the lowest that a search found in this cell."]}, "run_times": {"this_property": ["r²SCAN+U single point with electric field gradients (13 atoms, 294 k-points, spin-polarised): 40 s on 16 vCPUs (AMD EPYC).", "r²SCAN+U single point (13 atoms, 294 k-points, spin-polarised): 41 s on 16 vCPUs (AMD EPYC).", "Together these used 22 vCPU-minutes."]}}